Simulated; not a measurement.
{"formula": "LiTlReCl6", "space_group": "P-31c", "property": "effective masses", "method": {"name": "r²SCAN+rVV10 without spin–orbit coupling or phonons, as the bare bands' conductivity masses, averaged over each edge's carriers at 300 K", "program": "The DFT code and BoltzTraP2 26.3.1"}, "notes": ["A carrier's mass is the harmonic mean over directions.", "The distance to the next band is the least at one k-point, among the states within 0.1 eV of the edge.", "The masses are averaged over magnetic domains.", "Spin–orbit coupling on its heavy atoms can change the masses markedly.", "The moments are held in their order, which a real crystal may have lost at 300 K. Another order, even of nearly the same energy, can halve or double a heavy mass.", "The remaining notes are on the crystal's structure and ground state.", "Without a U, the gap in r²SCAN+rVV10 of a compound with moments on an open d shell can be several times too narrow.", "With spin–orbit coupling a gap in r²SCAN+rVV10 is usually too narrow, so it needn't be nearer the real one than the gap without.", "The magnetic orders were compared without spin–orbit coupling, which is strong on Re, and can change which is lowest.", "r²SCAN+rVV10 can choose the wrong magnetic order, or give one to a crystal that really has none."], "caution": "Some of these results are doubtful; see the notes after them.", "values": {"electron_mass_mₑ": 7.8, "electron_masses_by_direction_mₑ": {"in the ab plane": 8.0, "along c": 7.3}, "electron_density_of_states_mass_mₑ": 9.0, "effective_density_of_conduction_states_at_300_K_per_cm3": 6.8e+20, "distance_to_the_next_conduction_band_of_its_spin_eV": 0.0, "hole_mass_mₑ": 3.9, "hole_masses_by_direction_mₑ": {"in the ab plane": 4.3, "along c": 3.3}, "hole_density_of_states_mass_mₑ": 3.4, "effective_density_of_valence_states_at_300_K_per_cm3": 1.5e+20, "distance_to_the_next_valence_band_of_its_spin_eV": 0.0}, "structure": {"cell": {"a": 6.355, "c": 13.867}, "sites": [["Li", "2c", "1/3", "2/3", 0.25], ["Tl", "2b", 0, 0, 0], ["Re", "2d", "2/3", "1/3", 0.25], ["Cl", "12i", 0.0198, 0.3752, 0.6513]], "relaxed_in": "r²SCAN+rVV10", "starting_structure": "a calculated one from the Alexandria database"}, "ground_state": {"method": "r²SCAN+rVV10", "program": "dft", "energy_above_hull_meV_per_atom": 37, "magnetic_order": "antiferromagnetic"}, "notes_on_the_results": {"notes": ["The magnetic cell is twice as large as the crystal's primitive cell. That folds the bands, so the next band can be the same one, brought from another wavevector.", "The remaining notes are on the crystal's structure and ground state.", "The ground state's band edges weren't searched for again with spin–orbit coupling, so its gap with that may be too wide."], "on_the_method": {"known_error": "We have no test on magnets or on bands as narrow as its electrons' and holes', whose masses depend strongly on the functional, and whose real carriers often hop as small polarons."}}, "run_times": {"this_property": ["r²SCAN+rVV10 single point with band energies, 7 runs (36 atoms, 54 k-points, spin-polarised): from 83 s (bands at 22 k-points) to 9.3 min (bands at 160 k-points) on 16 vCPUs, summing to 36 min.", "BoltzTraP2, band interpolation and Boltzmann transport (36 atoms, 24 bands, 406 irreducible k-points): 9 s on 4 vCPUs (Intel Xeon).", "Together these used 9.5 vCPU-hours."]}}